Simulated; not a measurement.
{"material": "amorphous SiO₂/largely crystalline HfO₂ with an oxide layer of Y", "family": "dipole layers between amorphous silica and largely crystalline hafnia", "design": {"dopant": "Y", "codopant": null, "share": 50}, "added_cations_1e14_per_cm2": {"Y": 7.26}, "method": "Learned potentials made this structure. NEP89 quenched the two films, and PET-MAD relaxed them, and then, with every mass set to 25 u, melted the middle of the stack at 5000 K, held it at 3200 K for 4.5 ps, cooled it to 1400 K in 9 ps and then to 100 K, and relaxed it. r²SCAN at 500 eV (PAW, Γ point, dipole correction) then relaxed it for up to 12 steps, towards 0.12 eV/Å. Atoms tagged 0 stayed where the potentials put them, and those tagged 2 moved as one body. The undoped stacks' and crystalline oxides' values were calculated beforehand in the DFT code, with the same PAW files. A threshold shift is the vacuum step of a blank, which is the same stack with a layer of HfO₂, less this stack's.", "check_against_measurements": "This method missed its check: for six elements, differences between mean shifts were 0.32 V off, where 0.25 was allowed and predicting no change gives 0.44. That supports a large change's direction, and not its size. The other quantities are unchecked. Measured with Y alone, in other stacks: −0.14 V for 0.1 nm of its oxide, and −0.22 V for 0.7 nm (Zheng et al., IEEE Transactions on Electron Devices, 2022).", "limits": "There is no silicon channel, gate metal or fixed charge, and the layer was put at the interface by hand. The potentials have no explicit long-range electrostatics. PET-MAD's energies favour large dipoles more than r²SCAN's do, so it probably exaggerates differences between layers. The slab's free faces can set its gap. The melt's height is fixed by an assumed volume for each oxide, which the added thickness mostly repeats.", "note": "This is one small glass. Its step scatters from glass to glass by 0.6 to 1.2 V, depending on the layer, so only the mean of many is a prediction. A state's shares are as the DFT code divides it among the atoms, and another division would give other shares.", "zero_of_the_shifts": "The blank only adds HfO₂ to HfO₂, which should shift nothing, yet its vacuum step lies 0.26 ± 0.05 V from that of the stack with no layer, for an unknown cause. So the zero of these shifts is unsure by about that much, and those from the blank were mostly more negative than the measured ones.", "threshold_shift_of_all_cells_V": {"mean": -0.468, "standard_error": 0.07, "cells": 128, "mean_from_the_stack_with_no_layer": -0.203}, "r2SCAN": {"vacuum_step_hafnia_less_silica_eV": -0.037, "slab_gap_eV": 3.928, "highest_filled_state_shares": {"O": 0.95, "Si": 0.0, "Hf": 0.05, "Y": 0.0}, "lowest_empty_state_shares": {"O": 0.65, "Si": 0.11, "Hf": 0.03, "Y": 0.2}, "threshold_shift_V": -1.607, "largest_force_left_eV_per_angstrom": 0.113, "dopants": {"Y": {"effective_coordination_number": 5.16, "oxygen_bond_angstrom": 2.256, "share_of_its_oxygens_on_Si": 0.6, "share_of_its_oxygens_on_Hf": 0.53}}, "Si_O_Si_bridges": 39, "oxygens_on_one_Si": 19, "O_O_bonds": 0}, "structure_from_the_learned_potentials": {"cell_angstrom": [10.5, 10.5, 29.0], "elements": "O Si Si O O Si Si O O Si O O Si O O O O O Si O O O O O O O O O Si O O Si O O O Si Si O O O Si O O O Si O O Si O O Si Si Si O Si O O O O Si O O Si Si Si O Si Si O O O O O O Hf O Hf Hf O O O O Hf Hf O Hf O O O O O O Hf Hf O O Hf Hf O O Hf O O Hf Hf O O O O Hf Hf O O Hf O O Hf O O O O O Hf O O Hf O Hf O Hf O O O O Hf O O O Hf O O O O Hf O O Y O O O O Y O O O Y O Y Y Y O Y O Y", "tags": "01110100000101101000111101010101000000001111011110100011100101011101100111221122212122111222121122112212222111121121112212121211122222121122112111111111111111111111", "positions_angstrom": [[0.079, 10.281, 7.657], [8.861, 1.986, 10.694], [8.005, 6.104, 10.351], [0.952, 3.756, 9.804], [1.404, 2.57, 7.454], [7.225, 3.716, 8.948], [5.028, 10.358, 7.022], [2.867, 2.865, 5.343], [10.083, 4.404, 7.677], [9.795, 4.608, 6.066], [2.537, 8.238, 8.426], [8.569, 2.99, 9.472], [1.362, 2.436, 5.832], [0.725, 8.59, 10.18], [4.778, 1.409, 10.626], [9.0, 10.304, 5.498], [9.588, 6.563, 10.031], [5.268, 10.115, 8.601], [1.043, 3.939, 8.253], [8.203, 4.44, 5.714], [8.907, 9.018, 9.167], [4.255, 7.167, 20.006], [5.99, 2.71, 12.737], [3.008, 10.116, 10.141], [4.459, 1.349, 6.718], [10.09, 4.211, 13.722], [0.972, 0.906, 5.442], [5.287, 9.528, 11.326], [0.024, 10.211, 6.02], [1.305, 6.07, 14.992], [4.045, 9.175, 6.489], [6.035, 2.214, 11.216], [6.815, 3.069, 7.498], [0.403, 8.743, 5.499], [2.076, 5.134, 7.858], [9.358, 0.05, 8.71], [3.682, 5.298, 8.08], [0.218, 3.483, 5.305], [10.279, 6.094, 5.616], [7.656, 1.917, 5.379], [4.667, 8.849, 16.333], [8.358, 10.497, 15.624], [8.824, 9.19, 13.568], [6.4, 2.296, 15.392], [0.621, 7.326, 6.239], [3.896, 5.485, 9.706], [7.408, 1.24, 11.115], [4.615, 10.39, 10.113], [4.689, 6.337, 12.209], [2.228, 7.192, 6.028], [5.33, 2.833, 14.306], [4.264, 2.882, 6.189], [7.805, 0.562, 6.243], [8.265, 0.832, 7.788], [0.028, 2.623, 13.41], [6.162, 3.424, 10.151], [7.445, 5.327, 9.01], [6.435, 10.212, 6.239], [4.238, 3.925, 7.447], [9.558, 10.35, 14.492], [4.31, 6.599, 7.327], [3.048, 7.69, 10.986], [3.308, 7.849, 7.037], [3.473, 6.079, 11.168], [2.313, 8.678, 9.932], [9.73, 0.762, 10.091], [7.058, 3.302, 5.927], [10.107, 7.883, 9.228], [2.294, 5.386, 11.995], [5.545, 3.432, 5.31], [0.199, 7.421, 7.823], [7.187, 7.404, 10.755], [10.438, 4.714, 17.529], [3.858, 2.169, 14.257], [4.214, 3.696, 22.169], [0.332, 3.698, 23.644], [1.294, 7.936, 15.57], [0.629, 2.758, 16.787], [5.63, 5.451, 21.686], [3.1, 5.446, 21.881], [2.774, 0.194, 23.692], [9.712, 1.172, 13.592], [6.878, 1.945, 23.27], [0.168, 5.306, 19.417], [8.352, 5.446, 21.882], [6.879, 8.944, 23.27], [2.114, 5.58, 19.005], [8.922, 8.968, 18.162], [6.459, 8.055, 13.536], [8.024, 7.194, 23.693], [5.583, 3.699, 23.641], [5.627, 1.948, 21.684], [3.27, 3.935, 18.224], [1.629, 8.943, 23.271], [9.965, 7.104, 19.952], [9.787, 3.618, 20.064], [1.629, 5.444, 23.272], [4.216, 7.196, 22.171], [6.993, 7.059, 19.325], [6.784, 3.847, 19.19], [1.629, 1.945, 23.27], [0.333, 0.198, 23.643], [2.332, 8.737, 13.993], [9.466, 3.696, 22.17], [9.465, 7.197, 22.17], [0.332, 7.2, 23.646], [0.378, 1.949, 21.686], [4.329, 3.762, 20.07], [2.408, 3.893, 16.438], [5.832, 5.563, 19.59], [5.729, 2.173, 19.535], [3.101, 8.945, 21.882], [0.991, 2.365, 14.837], [7.912, 1.688, 16.643], [8.024, 0.194, 23.692], [2.113, 0.984, 16.785], [7.798, 8.135, 15.217], [1.647, 2.729, 18.772], [2.774, 7.192, 23.694], [3.1, 1.947, 21.88], [6.256, 8.489, 16.559], [8.351, 8.946, 21.881], [3.122, 0.538, 18.47], [2.775, 3.695, 23.695], [9.427, 0.099, 20.112], [9.464, 0.196, 22.168], [4.152, 9.366, 17.834], [3.24, 7.158, 18.333], [1.403, 8.102, 17.822], [4.214, 0.196, 22.169], [5.582, 0.2, 23.642], [0.38, 5.45, 21.687], [8.351, 1.947, 21.88], [5.582, 7.199, 23.645], [10.497, 8.943, 19.242], [0.379, 8.949, 21.686], [3.587, 7.59, 16.234], [0.449, 9.926, 15.157], [6.879, 5.444, 23.271], [5.629, 8.949, 21.687], [9.713, 7.613, 15.687], [6.948, 1.021, 18.35], [8.025, 3.694, 23.694], [0.072, 1.717, 19.636], [9.544, 2.768, 11.865], [7.655, 6.166, 14.955], [9.659, 5.345, 15.526], [1.409, 2.939, 12.571], [4.468, 9.805, 15.052], [9.147, 3.102, 15.988], [1.42, 0.067, 19.413], [2.535, 4.185, 14.189], [4.328, 2.187, 18.022], [5.003, 4.436, 14.312], [8.171, 5.184, 11.66], [6.535, 5.644, 13.172], [9.796, 1.553, 17.806], [7.058, 9.134, 19.096], [4.249, 8.418, 13.076], [2.459, 0.53, 14.763], [4.516, 5.56, 17.949], [7.421, 9.179, 11.819], [4.456, 0.478, 20.025], [0.223, 4.678, 11.518]]}, "structure_after_r2SCAN": {"cell_angstrom": [10.5, 10.5, 29.0], "elements": "O Si Si O O Si Si O O Si O O Si O O O O O Si O O O O O O O O O Si O O Si O O O Si Si O O O Si O O O Si O O Si O O Si Si Si O Si O O O O Si O O Si Si Si O Si Si O O O O O O Hf O Hf Hf O O O O Hf Hf O Hf O O O O O O Hf Hf O O Hf Hf O O Hf O O Hf Hf O O O O Hf Hf O O Hf O O Hf O O O O O Hf O O Hf O Hf O Hf O O O O Hf O O O Hf O O O O Hf O O Y O O O O Y O O O Y O Y Y Y O Y O Y", "tags": "01110100000101101000111101010101000000001111011110100011100101011101100111221122212122111222121122112212222111121121112212121211122222121122112111111111111111111111", "positions_angstrom": [[0.079, 10.281, 7.657], [8.868, 1.985, 10.649], [7.993, 6.114, 10.289], [0.949, 3.729, 9.792], [1.404, 2.57, 7.454], [7.246, 3.721, 8.925], [5.028, 10.358, 7.022], [2.867, 2.865, 5.343], [10.083, 4.404, 7.677], [9.795, 4.608, 6.066], [2.537, 8.238, 8.426], [8.588, 2.988, 9.43], [1.362, 2.436, 5.832], [0.762, 8.549, 10.2], [4.786, 1.397, 10.636], [9.0, 10.304, 5.498], [9.595, 6.56, 10.02], [5.268, 10.115, 8.601], [1.043, 3.939, 8.253], [8.203, 4.44, 5.714], [8.936, 9.024, 9.187], [4.42, 6.907, 19.7], [6.084, 2.776, 12.661], [3.025, 10.09, 10.17], [4.459, 1.349, 6.718], [10.227, 4.11, 13.644], [0.972, 0.906, 5.442], [5.33, 9.505, 11.303], [0.024, 10.211, 6.02], [1.424, 5.912, 14.86], [4.045, 9.175, 6.489], [6.06, 2.215, 11.16], [6.815, 3.069, 7.498], [0.403, 8.743, 5.499], [2.076, 5.134, 7.858], [9.358, 0.05, 8.71], [3.682, 5.298, 8.08], [0.218, 3.483, 5.305], [10.279, 6.094, 5.616], [7.656, 1.917, 5.379], [4.807, 8.691, 16.146], [8.445, 10.366, 15.373], [8.948, 9.019, 13.361], [6.462, 2.136, 15.256], [0.621, 7.326, 6.239], [3.941, 5.43, 9.683], [7.416, 1.229, 11.033], [4.63, 10.377, 10.124], [4.751, 6.197, 12.166], [2.228, 7.192, 6.028], [5.375, 2.712, 14.222], [4.264, 2.882, 6.189], [7.805, 0.562, 6.243], [8.265, 0.832, 7.788], [0.094, 2.504, 13.243], [6.165, 3.42, 10.097], [7.476, 5.32, 8.944], [6.435, 10.212, 6.239], [4.238, 3.925, 7.447], [9.653, 10.211, 14.253], [4.31, 6.599, 7.327], [3.13, 7.634, 10.939], [3.308, 7.849, 7.037], [3.518, 6.02, 11.137], [2.352, 8.645, 9.947], [9.767, 0.775, 10.066], [7.058, 3.302, 5.927], [10.131, 7.879, 9.239], [2.314, 5.35, 11.931], [5.545, 3.432, 5.31], [0.199, 7.421, 7.823], [7.16, 7.429, 10.553], [10.576, 4.466, 17.334], [3.945, 2.004, 14.032], [4.378, 3.414, 21.898], [0.496, 3.417, 23.372], [1.358, 7.783, 15.374], [0.716, 2.542, 16.567], [5.793, 5.169, 21.415], [3.263, 5.164, 21.61], [2.937, -0.087, 23.421], [9.804, 1.016, 13.323], [7.041, 1.663, 22.998], [0.333, 5.054, 19.218], [8.515, 5.164, 21.61], [7.042, 8.662, 22.998], [2.26, 5.333, 18.747], [9.001, 8.7, 17.869], [6.582, 7.917, 13.437], [8.187, 6.912, 23.422], [5.746, 3.417, 23.37], [5.79, 1.667, 21.413], [3.401, 3.665, 17.982], [1.792, 8.661, 23.0], [10.106, 6.846, 19.675], [9.936, 3.352, 19.804], [1.792, 5.163, 23.001], [4.379, 6.914, 21.899], [7.151, 6.718, 18.962], [6.907, 3.535, 18.805], [1.792, 1.663, 22.998], [0.496, -0.083, 23.372], [2.437, 8.614, 13.826], [9.629, 3.414, 21.898], [9.628, 6.915, 21.898], [0.495, 6.918, 23.374], [0.541, 1.668, 21.415], [4.483, 3.495, 19.802], [2.49, 3.655, 16.225], [5.983, 5.251, 19.295], [5.856, 1.878, 19.27], [3.264, 8.663, 21.61], [1.067, 2.162, 14.622], [8.01, 1.506, 16.473], [8.187, -0.088, 23.421], [2.216, 0.746, 16.541], [7.92, 8.005, 15.08], [1.793, 2.438, 18.539], [2.937, 6.911, 23.423], [3.264, 1.666, 21.609], [6.401, 8.398, 16.439], [8.514, 8.664, 21.61], [3.211, 0.317, 18.238], [2.938, 3.413, 23.424], [9.561, -0.176, 19.842], [9.628, -0.085, 21.897], [4.218, 9.129, 17.625], [3.413, 6.877, 18.038], [1.537, 7.859, 17.525], [4.377, -0.086, 21.897], [5.745, -0.082, 23.371], [0.543, 5.168, 21.416], [8.514, 1.665, 21.608], [5.745, 6.917, 23.374], [10.582, 8.69, 18.953], [0.542, 8.667, 21.414], [3.855, 7.362, 15.946], [0.528, 9.787, 14.932], [7.042, 5.163, 23.0], [5.792, 8.667, 21.415], [9.833, 7.461, 15.446], [7.063, 0.708, 18.121], [8.188, 3.413, 23.423], [0.189, 1.444, 19.388], [9.505, 2.79, 11.824], [7.726, 6.028, 14.904], [9.732, 5.188, 15.436], [1.44, 2.854, 12.374], [4.61, 9.68, 14.893], [9.234, 2.908, 15.779], [1.515, -0.208, 19.141], [2.588, 4.046, 14.031], [4.455, 1.925, 17.756], [5.006, 4.299, 14.331], [8.151, 5.21, 11.607], [6.553, 5.454, 13.195], [9.888, 1.321, 17.563], [7.078, 8.816, 18.779], [4.37, 8.281, 13.029], [2.553, 0.365, 14.528], [4.652, 5.271, 17.667], [7.471, 9.11, 11.723], [4.58, 0.209, 19.755], [0.233, 4.685, 11.49]]}, "run_times": ["melt and quench of 2 cells with the learned potential PET-MAD, 64 runs (164 atoms): 2,638 to 8,267 s each on 4 vCPUs (AMD EPYC, Intel Xeon).", "r²SCAN relaxation, 128 runs (164 atoms): 107 to 719 s each on 16 vCPUs (AMD EPYC, Intel Xeon).", "HSE06 single point, 4 runs (164 atoms): 399 to 619 s each on 16 vCPUs (AMD EPYC, Intel Xeon)."]}